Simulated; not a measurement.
{"formula": "Sr2Cu2Ga", "space_group": "C2/c", "property": "optical response and colour of a metal", "method": {"name": "r²SCAN", "program": "dft", "known_error": "In our tests on 21 metals, its reflectance near 633 nm missed the measured one by 4 percentage points in the median, but by 19 to 28 in copper, TiN and AuAl₂, and in an earlier test by 38 in VN."}, "notes": ["The spectrum is that of independent particles, without local fields or spin–orbit coupling. The free electrons' damping isn't calculated, but taken as 0.1 eV. The transitions between bands are smeared by 0.1 eV, and their lifetimes, which would smooth peaks and dips, are left out.", "A reflectance is a flat surface's at normal incidence, and the colour is that of its mirror reflection in daylight. They and ε are means over polarisations. The film is free-standing and has that mean ε, and the sunlight is AM1.5G. The sphere is far smaller than the wavelength, and a value for a range is a mean over photon energy.", "r²SCAN puts the filled d bands of Cu too high, so any transitions from them begin too low, in a true metal by some tenths of an eV.", "The lowest plasmon is taken as the first energy at which ε₁ rises through zero with an ε₂ under 2, or under 5 if that zero is sharp. The strongest peak of energy loss can lie far higher. Over 8 eV ε₁ often grazes zero, so the plasmon can be many eV wide, and another zero could have counted. Its energy hasn't been tested against measurement."], "caution": "The crystal's structure or ground state is in some doubt; see the notes after the results.", "values": {"unscreened_plasma_energy_of_free_electrons_eV": 2.88, "least_unscreened_plasma_energy_over_polarisations_eV": 2.26, "polarisation_of_plasmon_and_onset": "in the direction in which the crystal conducts best", "lowest_plasmon_eV": 10.23, "interband_onset_eV": null, "reflectance_percent": {"450 nm": 56, "550 nm": 64, "633 nm": 65, "650 nm": 65}, "permittivity_at_633_nm": {"ε1": -7.3, "ε2": 14}, "interband_ε2": {"0.5 eV": 72, "0.75 eV": 48, "1 eV": 35, "1.25 eV": 25, "1.5 eV": 19, "2 eV": 13, "3 eV": 5.1, "5 eV": 4.6}, "plasmonic_quality_−ε1/ε2_at_633_nm": 0.52, "colour_CIELAB": {"L*": 84, "a*": -2, "b*": 7, "C*": 7}, "sunlight_absorbed_by_an_opaque_piece_percent": 37, "daylight_through_a_10_nm_film_percent": 35, "width_of_hyperbolic_range_eV": 0.0, "absorption_of_a_small_sphere_in_water_um2_per_um3": {"400 to 700 nm": 33, "700 to 1350 nm": 5.0}, "mean_interband_ε2_from_800_to_2500_nm": 37}, "structure": {"cell": {"a": 10.147, "b": 5.981, "c": 8.128, "beta": 101.95}, "sites": [["Sr", "8f", 0.1564, 0.1133, 0.1575], ["Cu", "8f", 0.1074, 0.3919, 0.5001], ["Ga", "4e", 0, 0.6284, 0.25]], "relaxed_in": "r²SCAN", "starting_structure": "a calculated one from the Alexandria database"}, "ground_state": {"method": "r²SCAN", "program": "dft", "energy_above_hull_meV_per_atom": 54, "magnetic_order": "none"}, "notes_on_the_results": {"notes": ["The free electrons' plasma energy is 2.88 eV (3.7 at 28° from c, 2.4 at 40° from a and 2.3 along b). The plasmon is given for light polarised in the direction in which the crystal conducts best. That polarisation's ε₁ first rises through zero at 3.32 eV, but with an ε₂ of 5.0 that is too damped to count as a plasmon. The lowest zero that is sharp, or has little loss, is the plasmon at 10.23 eV.", "Up to 8 eV, the mean ε₂ of the transitions between bands has a local peak of 6.2 at 3.6 eV. For light polarised in the direction in which the crystal conducts best, the ε₂ of the transitions between bands is already over 1 at 0.3 eV, the lowest energy that is looked at, so no onset is given. A clear window, in which it stays under 1 just above the plasmon, is looked for only where the plasmon lies under 5 eV.", "At 633 nm, by axis, ε is −14 + 7.0i at 10° from c, −7.5 + 16i nearly perpendicular to the bc plane and −0.55 + 19i along b. Depending on the polarisation, the reflectance runs from 53 to 80%, a contrast of 27 points.", "The absorption of a small sphere of it in water has no strong, clear peak between 0.5 and 5 eV, but rises to 100 μm² per μm³ by 5 eV. The sphere's plasmon needs ε₁ near −3.5 and a small ε₂.", "From 0.33 eV to 1.90 eV, ε₁ is negative for one polarisation and positive for another, and that is the widest of several such stretches. But to count as hyperbolic it has to be larger in size than ε₂ in both, and no such range is 0.05 eV wide. Within that stretch it comes nearest at 1.16 eV, where ε is −35 + 34i at 13° from c and 5.6 + 22i along b.", "The remaining notes are on the crystal's structure and ground state.", "Another structure of this formula, one built by analogy with a form of Ca₂Cu₂Ga, in space group Immm, lies 9 meV per atom below the crystal."]}, "run_times": {"this_property": ["r²SCAN single point with independent-particle optics (10 atoms, 288 k-points, 144-point k-mesh for the optics, 160 bands, k·p interpolation between the k-points): 48 s on 16 vCPUs (AMD EPYC)."]}}